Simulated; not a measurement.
{"formula": "AgAlSe2", "space_group": "I-42d", "property": "relaxed structure and ground state", "method": {"name": "r²SCAN+D4", "program": "dft", "in_general": "The crystal is relaxed with density functional theory in a plane-wave PAW code, using r²SCAN+D4, with spin. That is r²SCAN, a meta-GGA functional, with the D4 correction for dispersion forces. DFT starts from a learned potential's guess (PET-MAD or PET-OMat) where that lies near the starting structure, and from the starting structure too where the guess goes far. A few collinear magnetic orders are tried wherever a moment survives, and the relaxation keeps the starting symmetry unless such an order lowers it. All this is at 0 K, for perfectly ordered crystals, without zero-point energy, spin–orbit coupling or a Hubbard U. D4 adds an attraction between pairs of atoms, whose strength goes by their elements, their numbers of neighbours and their estimated charges, and a term for triples. For many elements the pairs' strength can change abruptly with the number of neighbours, which put steps of up to 40 meV per atom in the energies of their measured crystals as we scaled the cells. Such steps turned up with Be, Na, Mg, K, Ca, Cr, Mn, Fe, Co, Ni, Rb, Sr, Tc, Ru, Pd, In, Sn, Cs, Ba, Eu, Re, Os, Tl and Pb, though seldom with some of them. Smaller ones, of up to about 7 meV per atom, also turned up with some of the other elements, most often Mo and W."}, "structure": {"cell": {"a": 5.981, "c": 10.875}, "sites": [["Ag", "4a", 0, 0, 0], ["Al", "4b", 0, 0, 0.5], ["Se", "8d", 0.2869, 0.25, 0.125]], "relaxed_in": "r²SCAN+D4", "starting_structure": "a measured one from the Crystallography Open Database", "before_relaxation": {"space_group": "I-42d", "cell": {"a": 5.956, "c": 10.75}, "sites": [["Ag", "4a", 0, 0, 0], ["Al", "4b", 0, 0, 0.5], ["Se", "8d", 0.27, 0.25, 0.125]]}}, "values": {"volume_Å3_per_atom": 24.31, "density_g_per_cm3": 5.0, "formation_energy_eV_per_atom": -0.725, "band_gap_eV": 1.82, "least_direct_gap_eV": 1.82, "magnetic_order": "none"}, "measured": ["Measured at an unlisted temperature: a = 5.956 Å and c = 10.750 Å (Hahn et al., Zeitschrift für anorganische und allgemeine Chemie, 1953; COD 1509160). The relaxed volume is 2.0% larger. In the measured cell, the relaxed fractional coordinates put every atom within 0.11 Å of its measured place."], "notes_on_the_results": {"notes": ["Relaxed AgAlSe₂: space group I-42d, 8 atoms in the primitive cell, 24.31 Å³ per atom, 5.00 g/cm³", "Neighbours: Ag has 4 Se at 2.65 Å [AgSe₄ tetrahedron, angles 105 to 118°]. Al has 4 Se at 2.39 Å [AlSe₄ tetrahedron]. Se has 2 Al at 2.39 Å (116° apart) and 2 Ag at 2.65 Å.", "Formation energy: −0.725 eV per atom, from fcc Ag (space group Fm-3m), fcc Al (space group Fm-3m) and trigonal Se (space group P3_121).", "Magnetism: no moments survive from a start with parallel spins.", "Band gap (r²SCAN+D4): 1.82 eV, direct, at Γ."]}, "run_times": {"this_calculation": ["r²SCAN+D4 single point, 2 runs (8 atoms): 8 s (75 k-points, spin-polarised) and 9 s (200 k-points) on 4 vCPUs (AMD EPYC).", "r²SCAN+D4 relaxation (8 atoms, 75 k-points, 5 steps): 10 s on 4 vCPUs (AMD EPYC).", "r²SCAN+D4 single point with band energies, 2 runs (8 atoms, 75 k-points): 5 s (bands at 3 k-points) and 12 s (bands at 49 k-points) on 4 vCPUs (AMD EPYC).", "Together these used 2.9 vCPU-minutes."]}}